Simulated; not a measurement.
{"formula": "AgMg2Nb2O8", "space_group": "P-1", "property": "orbital make-up of the electronic states", "method": {"name": "r²SCAN, with Löwdin's projections of the states", "program": "our DFT code", "known_error": "In our tests on 61 crystals, our DFT code and VASP agreed within 0.05 eV on a centre and 1 point on a share nine times in ten, but another choice of orbitals often changes a share by 10 to 60% of itself, and typically moves a centre by 0.1 eV, or by 0.3 for an early metal's d and 0.7 for a metal's p."}, "notes": ["Our DFT code projects the states on free atoms' orbitals, made orthogonal by Löwdin's method, and our own script averages over energy, so counts and shares are approximate.", "A shell's centre is the mean energy of the middle 80% of its filled states, over all its element's atoms, and its marks are the means around their 10% and 90% points. Its count includes its share of the bonds, so a formally empty shell has one too.", "What a shell has below the lowest energy that is counted, as in the 2s bands of N, O and F, is left out, so its count can be short.", "Energies are from the valence-band top, and states are counted down to −12 eV. A shell may have gaps between its marks, so its centre is a mean and needn't be a level. Weight in a distant band can pull a mark far out, and the centre too.", "The shares of the highest filled and the lowest empty state are means over any states that are degenerate with them. Those within 0.3 eV can differ, since a flatter band nearby can outweigh that state.", "The rest of the states lies in shells that aren't named, such as most elements' outer s, or in no orbital, as between the atoms. Most metals' empty p shells aren't projected on, so their neighbours' counts and shares take in part of that weight.", "The remaining notes are on the crystal's structure and ground state.", "r²SCAN can choose the wrong magnetic order, or give one to a crystal that really has none."], "caution": "The crystal's structure or ground state is in some doubt; see the notes after the results.", "structure": {"cell": {"a": 5.154, "b": 6.081, "c": 10.176, "alpha": 103.83, "beta": 91.02, "gamma": 90.75}, "sites": [["Ag", "2i", 0.249, 0.3392, 0.5014], ["Mg", "2i", 0.2481, 0.5891, 0.9565], ["Mg", "2i", 0.2542, 0.1295, 0.0398], ["Nb", "2i", 0.2345, 0.9722, 0.7426], ["Nb", "2i", 0.2641, 0.6952, 0.2543], ["O", "2i", 0.05, 0.9057, 0.1209], ["O", "2i", 0.0635, 0.2125, 0.6588], ["O", "2i", 0.0779, 0.7327, 0.6286], ["O", "2i", 0.1205, 0.444, 0.1133], ["O", "2i", 0.3782, 0.8485, 0.8866], ["O", "2i", 0.4158, 0.5403, 0.3708], ["O", "2i", 0.4439, -0.0116, 0.3406], ["O", "2i", 0.4537, 0.3053, 0.8837]], "relaxed_in": "r²SCAN", "starting_structure": "a calculated one from the Materials Project"}, "values": {"filled_shells": {"Ag 4d": {"electrons_per_atom": 9.3, "centre_eV": -2.84, "lower_mark_eV": -5.1, "upper_mark_eV": -0.8}, "Nb 4d": {"electrons_per_atom": 2.5, "centre_eV": -4.05, "lower_mark_eV": -5.4, "upper_mark_eV": -1.8}, "O 2p": {"electrons_per_atom": 5.0, "centre_eV": -2.76, "lower_mark_eV": -5.0, "upper_mark_eV": -1.1}}, "shares_within_0.3_eV_of_the_valence_band_top_percent": {"O 2p": 56, "Ag 4d": 33, "Nb 4d": 6, "the rest": 5}, "shares_within_0.3_eV_of_the_conduction_band_bottom_percent": {"Ag 4d": 46, "O 2p": 38, "Nb 4d": 10, "the rest": 6}, "shares_of_the_highest_filled_state_percent": {"O 2p": 59, "Ag 4d": 31, "Nb 4d": 7, "the rest": 3}, "shares_of_the_lowest_empty_state_percent": {"Ag 4d": 50, "O 2p": 34, "Nb 4d": 8, "the rest": 8}}, "ground_state": {"method": "r²SCAN", "program": "our DFT code", "energy_above_hull_meV_per_atom": 69, "magnetic_order": "antiferromagnetic"}, "notes_on_the_results": {"notes": ["The remaining notes are on the crystal's structure and ground state.", "Without a U, the gap in r²SCAN of a compound with moments on an open d shell can be several times too narrow."]}, "run_times": {"this_property": ["Our DFT code, r²SCAN single point with density of states (52 atoms, 45 k-points, 360-point k-mesh for the density of states, spin-polarised): 5.0 min on 16 vCPUs (AMD EPYC)."]}}